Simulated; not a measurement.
{"formula": "Ac2Ga2S", "space_group": "R-3m", "property": "optical response and colour of a metal", "method": {"name": "r²SCAN+rVV10", "program": "dft", "known_error": "In our tests on 21 metals, its reflectance near 633 nm missed the measured one by 4 percentage points in the median, but by 19 to 28 in copper, TiN and AuAl₂, and in an earlier test by 38 in VN."}, "notes": ["The spectrum is that of independent particles, without local fields or spin–orbit coupling. The free electrons' damping isn't calculated, but taken as 0.1 eV. The transitions between bands are smeared by 0.1 eV, and their lifetimes, which would smooth peaks and dips, are left out.", "A reflectance is a flat surface's at normal incidence, and the colour is that of its mirror reflection in daylight. They and ε are means over polarisations. The film is free-standing and has that mean ε, and the sunlight is AM1.5G. The sphere is far smaller than the wavelength, and a value for a range is a mean over photon energy.", "The lowest plasmon is taken as the first energy at which ε₁ rises through zero with an ε₂ under 2, or under 5 if that zero is sharp. The strongest peak of energy loss can lie far higher. Over 8 eV ε₁ often grazes zero, so the plasmon can be many eV wide, and another zero could have counted. Its energy hasn't been tested against measurement."], "structure": {"cell": {"a": 4.34, "c": 24.772}, "sites": [["Ac", "6c", 0, 0, 0.4073], ["Ga", "6c", 0, 0, 0.1753], ["S", "3a", 0, 0, 0]], "relaxed_in": "r²SCAN+rVV10", "starting_structure": "a guess, made by putting other elements into another crystal's structure, and relaxing or resizing it with learned potentials"}, "values": {"unscreened_plasma_energy_of_free_electrons_eV": 2.86, "least_unscreened_plasma_energy_over_polarisations_eV": 2.65, "polarisation_of_plasmon_and_onset": "along c", "lowest_plasmon_eV": 12.49, "interband_onset_eV": null, "reflectance_percent": {"450 nm": 39, "550 nm": 45, "633 nm": 46, "650 nm": 46}, "permittivity_at_633_nm": {"ε1": 5.6, "ε2": 18}, "interband_ε2": {"0.5 eV": 19, "0.75 eV": 16, "1 eV": 12, "1.25 eV": 11, "1.5 eV": 14, "2 eV": 18, "3 eV": 10, "5 eV": 6.9}, "colour_CIELAB": {"L*": 73, "a*": 0, "b*": 6, "C*": 6}, "sunlight_absorbed_by_an_opaque_piece_percent": 55, "daylight_through_a_10_nm_film_percent": 29, "width_of_hyperbolic_range_eV": 0.0, "absorption_of_a_small_sphere_in_water_um2_per_um3": {"400 to 700 nm": 17, "700 to 1350 nm": 6.3}, "mean_interband_ε2_from_800_to_2500_nm": 14}, "ground_state": {"method": "r²SCAN+rVV10", "program": "dft", "energy_above_hull_meV_per_atom": 0, "magnetic_order": "none"}, "notes_on_the_results": {"notes": ["The free electrons' plasma energy is 2.86 eV (2.7 across c and 3.3 along c). The plasmon is given for light polarised along c, where the crystal conducts best. That polarisation's ε₁ first rises through zero at 1.27 eV, but with an ε₂ of 12 that is too damped to count as a plasmon. The lowest zero that is sharp, or has little loss, is the plasmon at 12.49 eV.", "Up to 8 eV, the mean ε₂ of the transitions between bands has a local peak of 18 at 1.9 eV. For light polarised along c, the ε₂ of the transitions between bands is already over 1 at 0.3 eV, the lowest energy that is looked at, so no onset is given. A clear window, in which it stays under 1 just above the plasmon, is looked for only where the plasmon lies under 5 eV.", "At 633 nm, by axis, ε is 7.5 + 22i across c and 1.8 + 8.7i along c. Depending on the polarisation, it reflects 51% across c and 36% along c, a contrast of 15 points.", "The absorption of a small sphere of it in water has no strong, clear peak between 0.5 and 5 eV, but rises to 55 μm² per μm³ by 5 eV. The sphere's plasmon needs ε₁ near −3.5 and a small ε₂.", "From 0.56 eV to 1.26 eV, ε₁ is negative for one polarisation and positive for another, and that is the widest of several such stretches. But to count as hyperbolic it has to be larger in size than ε₂ in both, and no such range is 0.05 eV wide. Within that stretch it comes nearest at 0.83 eV, where ε is 5.7 + 14i across c and −7.6 + 19i along c."]}, "run_times": {"this_property": ["r²SCAN+rVV10 single point with independent-particle optics (5 atoms, 500 k-points, 62 empty bands, k·p interpolation between the k-points): 16 min on 4 vCPUs (AMD EPYC)."]}}